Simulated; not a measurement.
{"formula": "RuAl", "space_group": "Pm-3m", "property": "the elastic constants, and the bulk, shear and Young's moduli", "method": {"name": "small strains, starting from the crystal as relaxed in optB88-vdW", "program": "VASP 6.6.1", "run_in": "optB88-vdW", "as_run": ["VASP strained the relaxed crystal, in optB88-vdW."], "in_general": "The cell is strained slightly along each independent direction, its atoms are relaxed, and the elastic constants are read from the stresses, in the ground state's own method and magnetic order. The moduli are Hill's means for a dense polycrystal at 0 K. They say how a perfect crystal gives at first, and nothing of when it yields or breaks. Our DFT code, VASP or ABINIT gives the forces and stresses, and our own scripts fit the constants to them. Outside our DFT code they also relax the atoms, and they correct VASP's stress for its cutoff."}, "notes": ["VASP strained the relaxed crystal, in optB88-vdW."], "structure": {"cell": {"a": 3.002}, "sites": [["Ru", "1a", 0, 0, 0], ["Al", "1b", 0.5, 0.5, 0.5]], "relaxed_in": "optB88-vdW", "starting_structure": "a measured one from the Crystallography Open Database"}, "values": {"bulk_modulus_in_GPa": 205, "shear_modulus_in_GPa": 102, "Young's_modulus_in_GPa": 263}, "notes_on_the_results": {"notes": ["Elastic constants in GPa (atoms relaxed under strains of about 2%): C₁₁ = 317, C₁₂ = 149, C₄₄ = 116.", "A polycrystal, by Hill's mean: bulk modulus 205 GPa, shear modulus 102 GPa, Young's modulus 263 GPa, Poisson's ratio 0.29."]}, "run_times": {"this_calculation": ["The learned potential PET-OMat, finite-difference Hessian to precondition DFT's relaxation, 2 runs (2 atoms): 1 s each on 4 vCPUs (Intel Xeon).", "VASP, optB88-vdW relaxation in a fixed cell for the elastic constants, 2 runs (2 atoms, 27×27×27 k-mesh, 1 step): 2.0 to 2.2 min each on 16 vCPUs.", "Together these used 68 vCPU-minutes."]}}